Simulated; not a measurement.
{"formula": "Bi4Ti3O12", "space_group": "Pc", "property": "point defect", "of": {"defect": "O vacancy", "site": ["O", "2a", 0.5661, 0.4633, 0.6677]}, "method": {"name": "DD-RSH-CAM supercell at one k-point, with the atoms held where r²SCAN left them after a search in PBEsol, and corrected for its size", "program": "VASP 6.6.1, with our DFT code for the band gap and the permittivities, and pydefect 0.10.1 for the correction", "known_error": "Seven anion vacancies' levels were 0.2 eV from measured ones on average."}, "notes": ["The remaining notes are on the crystal's structure and ground state.", "With spin–orbit coupling a gap in r²SCAN is usually too narrow, so it needn't be nearer the real one than the gap without."], "caution": "Some of these results are doubtful; see the notes after them.", "values": {"host_band_gap_eV": 4.39, "stable_charges": [2, 0], "further_charges_may_be_stable": true, "transition_levels": [{"charges": "+2/0", "above_valence_band_eV": 3.38, "below_conduction_band_eV": 1.02}]}, "structure": {"cell": {"a": 16.789, "b": 5.41, "c": 5.464, "beta": 99.33}, "sites": [["Bi", "2a", 0, 0.227, 0], ["Bi", "2a", 0.154, 0.2712, 0.5815], ["Bi", "2a", 0.4459, 0.2464, 0.7437], ["Bi", "2a", 0.7114, 0.25, 0.8803], ["Ti", "2a", 0.3225, 0.2508, 0.2317], ["Ti", "2a", 0.5814, 0.2524, 0.3573], ["Ti", "2a", 0.8346, 0.252, 0.49], ["O", "2a", 0.0782, 0.4896, 0.8176], ["O", "2a", 0.0784, 0.01, 0.3177], ["O", "2a", 0.2183, 0.3041, 0.1861], ["O", "2a", 0.3347, 0.0352, 0.5378], ["O", "2a", 0.3584, 0.4838, 1.0006], ["O", "2a", 0.4656, 0.1856, 0.348], ["O", "2a", 0.5661, 0.4633, 0.6677], ["O", "2a", 0.6004, 0.0267, 0.1244], ["O", "2a", 0.6983, 0.3229, 0.4671], ["O", "2a", 0.8001, 0.0282, 0.2177], ["O", "2a", 0.8276, 0.4515, 0.8026], ["O", "2a", 0.9397, 0.191, 0.5527]], "relaxed_in": "r²SCAN", "starting_structure": "a calculated one from the Materials Project"}, "ground_state": {"method": "r²SCAN", "program": "our DFT code", "energy_above_hull_meV_per_atom": 0, "magnetic_order": "none"}, "notes_on_the_results": {"notes": ["Charges from +2 to 0 were calculated, in a supercell of 152 atoms whose images lie 10.9 Å apart. There, at one mean-value k-point, away from Γ, VASP relaxed nine defect structures with PBEsol, and then, with r²SCAN, the best at each charge that the defect held. A relaxation stops, often at its first step in the second functional, once it is predicted to gain under 4 meV more in the first or 8 meV in the second, and that gain is counted. One that runs out of steps may have up to 50 meV left. The size correction (after Kumagai and Oba) uses a static permittivity of 51 to 102 by axis. Of three sites it is on the one that is lowest at a charge of +2, by 0.18 and 0.53 eV in PBEsol. Its other charges were started only there, and on another site its levels may differ. Of the twelve sites that O has, only three were calculated.", "VASP then ran DD-RSH-CAM on four of the defect's structures and on the perfect cell, with the atoms held. Those are the states that were stable in r²SCAN or might become so, and the hybrid hasn't tested any other charge. The valence-band top is the perfect cell's highest level, moved by r²SCAN's step from its k-point to the true top, and the gap of 4.4 eV is DD-RSH-CAM's by our DFT code. These values leave out spin–orbit coupling, which narrows the ground state's gap by 0.13 eV. DD-RSH-CAM's share of exact exchange falls from 100% at short range to 16% at long range, which is the inverse of the crystal's electronic permittivity, and is half way between at 0.3 Å. Where a band edge is made of d levels whose shell isn't full, DD-RSH-CAM's gap can be far too wide: by 1 to 3 eV in the monoxides from MnO to NiO (Liu et al., 2020, J. Phys.: Condens. Matter 32, 015502). In our tests it is 0.7 eV too wide in TiO₂, whose shell is empty, and in LiCoO₂, whose cobalt has no moment, it is 6.5 eV where HSE06 gives 4.2.", "As the Fermi level rises through the gap, the defect's charge seems to go from +2 to 0. (+2/0) lies 3.38 eV above the valence-band top and 1.02 eV below the conduction-band bottom. It takes more than one electron at once (negative U), and there the charge +1 lies 0.31 eV higher. No negative state was found to be stable in the gap.", "Counting from the valence-band top, the study from r²SCAN's energies, in HSE06's gap of 3.8 eV, has (+2/0) at 2.96 eV. That puts (+2/0) 0.87 eV below HSE06's conduction-band bottom.", "At a charge of +2, its 2 nearest Ti (at first 1.85 to 2.09 Å away) move about 0.2 Å outwards. At a charge of 0, its 2 nearest Ti (at first 1.85 to 2.09 Å away) move about 0.15 Å outwards.", "At a charge of +2, DD-RSH-CAM leaves a force of 0.8 eV/Å, net of any in the perfect cell, on an atom, so that state might gain up to some tenths of an eV by relaxing.", "No run was made at a negative charge, since the search stops where PBEsol shows no level of the defect's own for more electrons, so such a state isn't ruled out.", "The study in r²SCAN has these doubts, which the hybrid hasn't tested. A separate search, for the crystal's neutral vacancies, which our DFT code relaxed from a learned potential's guesses, found this defect lower, with a formation energy at the valence-band top of 1.61 eV at a charge of 0, though perhaps on another site. So a stable charge or a level may be missing or wrong here.", "The remaining notes are on the crystal's structure and ground state.", "The ground state's band edges weren't searched for again with spin–orbit coupling, so its gap with that may be too wide.", "Without spin–orbit coupling, a wide gap in r²SCAN of an oxide of Bi is typically within about 10% of the measured edge of absorption."]}, "run_times": {"this_property": ["Our DFT code, r²SCAN DFPT permittivity and Born charges with their ground state (38 atoms, 40 k-points, further k-points of its own for the field's response): 57 s on 16 vCPUs (AMD EPYC).", "Our DFT code, RPA@r²SCAN dielectric matrix at one q-point with its ground state (38 atoms, 2 k-points, 2,043 empty bands, 150 eV screening cutoff): 2.6 min on 16 vCPUs (AMD EPYC).", "Our DFT code, DD-RSH-CAM single point (38 atoms, 30 k-points): 5.0 min on 32 vCPUs (AMD EPYC).", "Our DFT code, DD-RSH-CAM's screened stand-in single point with band energies (38 atoms, 30 k-points, bands at 4 k-points): 7.5 min on 32 vCPUs (AMD EPYC).", "Our DFT code, r²SCAN single point (38 atoms, 24 k-points): 41 s on 4 vCPUs (AMD EPYC).", "Our DFT code, HSE06 single point with band energies (38 atoms, 30 k-points, bands at 4 k-points): 5.2 min on 32 vCPUs (AMD EPYC).", "Our DFT code, r²SCAN single point with band energies (38 atoms, 50 k-points, bands at 4 k-points): 23 s on 16 vCPUs (AMD EPYC).", "Our DFT code, r²SCAN DFPT Γ-point phonons, permittivity and Born charges with their ground state (38 atoms, 40 k-points, further k-points of its own for the field's response): 6.8 min on 16 vCPUs (AMD EPYC).", "Our DFT code, r²SCAN DFPT Γ-point phonons with their ground state (38 atoms, 120 k-points): 25 min on 16 vCPUs (AMD EPYC).", "pydefect, finite-size charge corrections, 14 runs: 2 to 22 s each on 4 vCPUs (AMD EPYC), summing to 70 s.", "Its runs, timed or not, include those on the perfect crystal, and the semilocal search for the defect's structures."]}}